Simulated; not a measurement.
{"formula": "LaVO4", "space_group": "I4_1/amd", "property": "infrared spectrum", "method": {"name": "r²SCAN, from the harmonic vibrations at Γ and the Born charges", "program": "dft", "known_error": "In our tests of r²SCAN on 200 measured infrared and Raman lines of 41 crystals, half of the frequencies were within 1.6% and nine in ten within 7%, soft ones worst, but no intensity was compared with a measurement."}, "notes": ["By symmetry, the optical modes are 2A1g + 4B1g + B2g + 5Eg, seen in Raman spectra alone; 3A2u + 4Eu, seen in infrared spectra alone; and A1u + A2g + B1u + 2B2u, seen in neither.", "The lines are at their harmonic, transverse frequencies. Stability away from Γ wasn't calculated. Only some are described one by one, mostly the strongest. Intensities are areas, averaged over directions and for a mole of the formula as it's written. A relative one has the largest as 100, and is null where symmetry forbids the line. Brackets give the direction of the field that is absorbed. Only the main shares of the kinetic energy are given. A line with no motion named may still stretch bonds.", "The remaining notes are on the crystal's structure and ground state.", "In our tests on thirteen oxides of pentavalent V, the gap in r²SCAN was from 13% narrower than the measured one to 30% wider, and more often wider."], "structure": {"origin_choice": 2, "cell": {"a": 7.468, "c": 6.542}, "sites": [["La", "4a", 0, 0.75, 0.125], ["V", "4b", 0, 0.25, 0.375], ["O", "16h", 0, 0.0731, 0.2087]], "relaxed_in": "r²SCAN", "starting_structure": "a calculated one from the Materials Project"}, "values": {"infrared_active_lines": 7, "strongest_line_cm-1": 773, "its_intensity_km_per_mol": 2849, "total_intensity_km_per_mol": 6019, "highest_polar_longitudinal_frequency_cm-1": 942, "lines": [{"frequency_cm-1": 84, "symmetry": "B1u", "relative_intensity": null, "raman_active": false, "kinetic_energy": "O 100%", "motion": "turns VO₄ groups"}, {"frequency_cm-1": 157, "symmetry": "Eu (⊥ c)", "relative_intensity": 15, "raman_active": false, "kinetic_energy": "La 39%, O 35%, V 26%"}, {"frequency_cm-1": 214, "symmetry": "A2u (∥ c)", "relative_intensity": 26, "raman_active": false, "kinetic_energy": "O 46%, La 43%", "motion": "stretches La–O"}, {"frequency_cm-1": 249, "symmetry": "Eu (⊥ c)", "relative_intensity": 6, "raman_active": false, "kinetic_energy": "O 93%", "motion": "turns VO₄ groups"}, {"frequency_cm-1": 773, "symmetry": "Eu (⊥ c)", "relative_intensity": 100, "raman_active": false, "kinetic_energy": "O 65%, V 35%", "motion": "stretches V–O antisymmetrically"}, {"frequency_cm-1": 796, "symmetry": "A2u (∥ c)", "relative_intensity": 64, "raman_active": false, "kinetic_energy": "O 59%, V 40%", "motion": "stretches V–O antisymmetrically"}, {"frequency_cm-1": 883, "symmetry": "A1g", "relative_intensity": null, "raman_active": true, "kinetic_energy": "O 100%", "motion": "stretches V–O symmetrically"}], "all_absorbing_lines_cm-1": [157, 214, 249, 303, 437, 773, 796], "their_relative_intensities": [15, 26, 6, 0, 1, 100, 64]}, "ground_state": {"method": "r²SCAN", "program": "dft", "energy_above_hull_meV_per_atom": 0, "magnetic_order": "none"}, "notes_on_the_results": {"notes": ["The Born charges, as means over directions and each element's atoms, are 4.64 for La, 3.82 for V and −2.12 for O."]}, "run_times": {"this_property": ["r²SCAN DFPT Γ-point phonons, permittivity and Born charges with their ground state (12 atoms, 45 k-points): 58 s on 16 vCPUs (AMD EPYC)."]}}